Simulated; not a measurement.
{"formula": "CuMg30AlO32", "space_group": "P4/mmm", "property": "elastic stiffness", "method": {"name": "r²SCAN, from the stresses under strains of about 1% with the atoms relaxed, at 0 K", "program": "dft", "known_error": "In our tests of r²SCAN on semiconductors and insulators without moments, the bulk modulus was typically 6% from the measured one (167 crystals), and the shear modulus 4%, mostly too high (57)."}, "notes": ["The constants are the independent ones, in Voigt's notation, with x along a and y in the plane of a and b.", "The first three moduli are a polycrystal's, as Hill's means of Reuss's and Voigt's bounds, and they give the sound speeds and the Debye temperature. The hydrostatic bulk modulus is a single crystal's, in the limit of zero pressure. The minimum conductivity is Cahill's estimate of what vibrations alone would carry in the same solid fully disordered, at high temperature, and isn't the crystal's.", "An elastically stable crystal can still have unstable vibrations.", "The remaining notes are on the crystal's structure and ground state.", "r²SCAN binds monovalent Cu in oxides too weakly against divalent Cu and the metal, by about 0.1 eV for each Cu atom in our test against measurement. So it makes Cu₂O unstable against CuO and Cu, though the real one is stable.", "r²SCAN puts Cu's and Ag's filled d levels too high, so such a compound's gap is typically 0.8 to 1.5 eV too narrow, and can close."], "caution": "The crystal's structure or ground state is in some doubt; see the notes after the results.", "structure": {"cell": {"a": 8.395, "c": 8.43}, "sites": [["Cu", "1a", 0, 0, 0], ["Mg", "1c", 0.5, 0.5, 0], ["Mg", "1d", 0.5, 0.5, 0.5], ["Mg", "2e", 0, 0.5, 0.5], ["Mg", "2f", 0, 0.5, 0], ["Mg", "4j", 0.2481, 0.2481, 0], ["Mg", "4k", 0.2501, 0.2501, 0.5], ["Mg", "8s", 0.2481, 0, 0.2468], ["Mg", "8t", 0.2496, 0.5, 0.2489], ["Al", "1b", 0, 0, 0.5], ["O", "2g", 0, 0, 0.2806], ["O", "2h", 0.5, 0.5, 0.2514], ["O", "4i", 0, 0.5, 0.2539], ["O", "4l", 0.2594, 0, 0], ["O", "4m", 0.2391, 0, 0.5], ["O", "4n", 0.251, 0.5, 0], ["O", "4o", 0.2485, 0.5, 0.5], ["O", "8r", 0.2494, 0.2494, 0.2504]], "relaxed_in": "r²SCAN", "starting_structure": "a calculated one from the Materials Project"}, "values": {"bulk_modulus_GPa": 168, "shear_modulus_GPa": 127, "young_modulus_GPa": 305, "poisson_ratio": 0.2, "elastically_stable": true, "elastic_constants_GPa": {"C11": 299, "C12": 109, "C13": 98.3, "C33": 301, "C44": 150, "C66": 152}, "density_g_per_cm3": 3.72, "hydrostatic_bulk_modulus_GPa": 168, "bulk_modulus_bounds_GPa": [168, 168], "shear_modulus_bounds_GPa": [125, 130], "universal_anisotropy_index": 0.22, "bulk_over_shear_modulus": 1.32, "young_moduli_along_x_y_z_GPa": [245, 245, 254], "linear_compressibilities_along_x_y_z_per_TPa": [1.96, 1.96, 2.04], "longitudinal_sound_speed_km_per_s": 9.52, "transverse_sound_speed_km_per_s": 5.85, "mean_sound_speed_km_per_s": 6.45, "debye_temperature_K": 914, "minimum_lattice_thermal_conductivity_W_per_m_K": 2.7}, "ground_state": {"method": "r²SCAN", "program": "dft", "energy_above_hull_meV_per_atom": 25, "magnetic_order": "none"}, "notes_on_the_results": {"notes": ["The remaining notes are on the crystal's structure and ground state.", "Learned potentials relaxed some other structures of this formula and put them higher, and DFT didn't calculate them, so one may still be lower."]}, "run_times": {"this_property": ["r²SCAN relaxation in a fixed cell for the elastic constants, 2 runs (64 atoms, 36 k-points): 37 s (3 steps) and 1.7 min (4 steps) on 16 vCPUs (AMD EPYC).", "r²SCAN relaxation in a fixed cell for the elastic constants, 2 runs (64 atoms, 36 k-points, 4 steps): 1.9 to 2.3 min each on 4 vCPUs (Intel Xeon 6975P-C).", "Together these used 54 vCPU-minutes."]}}